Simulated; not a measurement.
{"formula": "Cs(NH3)NH2", "space_group": "Pnma", "property": "effective masses", "method": {"name": "r²SCAN without spin–orbit coupling or phonons, as the bare bands' conductivity masses, averaged over each edge's carriers at 300 K", "program": "The DFT code and BoltzTraP2 26.3.1", "known_error": "We have no test on bands as narrow as its holes', whose masses depend strongly on the functional, and whose real carriers often hop as small polarons, while in our tests the electrons' masses of 12 semiconductors were 8% off HSE06's."}, "notes": ["A carrier's mass is the harmonic mean over directions.", "The distance to the next band is the least at one k-point, among the states within 0.1 eV of the edge.", "The remaining notes are on the crystal's structure and ground state.", "The gap in r²SCAN is typically 20 to 30% too narrow, by our tests."], "caution": "The crystal's structure or ground state is in some doubt; see the notes after the results.", "structure": {"cell": {"a": 7.015, "b": 5.636, "c": 9.813}, "sites": [["Cs", "4c", 0.2047, 0.25, 0.0541], ["N", "4c", 0.1217, 0.25, 0.3695], ["N", "4c", 0.387, 0.25, 0.7231], ["H", "4c", 0.1164, 0.25, 0.4738], ["H", "4c", 0.2426, 0.25, 0.7121], ["H", "4c", 0.2658, 0.25, 0.3522], ["H", "8d", 0.0882, 0.6009, 0.282]], "relaxed_in": "r²SCAN", "starting_structure": "a calculated one from the Materials Project"}, "values": {"electron_mass_mₑ": 0.44, "electron_masses_by_direction_mₑ": {"along b": 0.41, "along a": 0.42, "along c": 0.49}, "electron_density_of_states_mass_mₑ": 0.43, "effective_density_of_conduction_states_at_300_K_per_cm3": 7.1e+18, "conduction_bottom_at": "Γ", "distance_to_the_next_conduction_band_eV": 1.18, "hole_mass_mₑ": 7.2, "hole_masses_by_direction_mₑ": {"along b": 3.2, "along c": 13, "along a": 30}, "hole_density_of_states_mass_mₑ": 13, "effective_density_of_valence_states_at_300_K_per_cm3": 1.2e+21, "valence_top_at": "Γ", "distance_to_the_next_valence_band_eV": 0.0}, "ground_state": {"method": "r²SCAN", "program": "dft", "energy_above_hull_meV_per_atom": 15, "magnetic_order": "none"}, "notes_on_the_results": {"notes": ["The remaining notes are on the crystal's structure and ground state.", "The crystal lies 15 meV per atom above another structure of this formula, one from the Materials Project in space group Pnma too but with its atoms arranged differently."]}, "run_times": {"this_property": ["r²SCAN single point with band energies, 6 runs (32 atoms, 24 k-points): from 4 s (bands at 29 k-points) to 19 s (bands at 320 k-points) on 16 vCPUs (AMD EPYC), summing to 70 s.", "r²SCAN single point with band energies (32 atoms, 24 k-points, bands at 1 k-point): 9 s on 4 vCPUs (AMD EPYC).", "BoltzTraP2, band interpolation and Boltzmann transport (32 atoms, 5 bands, 467 irreducible k-points): 14 s on 4 vCPUs (AMD EPYC).", "Together these used 20 vCPU-minutes."]}}